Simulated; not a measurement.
{"step": "SiHCl* → SiH* + Cl*", "face": "Mo₃Si(110)", "about": "Part of a network of reactions for the thermal atomic layer deposition of Mo3Si on itself. The slab was cut from the crystal at rev-vdW-DF2's lattice (a = 4.891 Å), and is 6.7 Å thick, with its lowest 44% of atoms held and Si outermost. In rev-vdW-DF2 it had the lowest surface energy of 15 endings of 5 low-index faces that aren't polar, each in its smallest cell, at chemical potentials midway between those of the film's equilibria with its two neighbouring solids. In rev-vdW-DF2's tests of this slab with Cl, CO and an adatom, a finer k-mesh than the energies' moved an energy of adsorption by up to 0.008 eV (0.5%), a wider cell (where the site was the same) by 0.005 eV (0.3%), and more held layers by 0.05 eV (3.1%), where the percentages are of those energies' mean size.", "method": "Plane-wave PAW DFT in our DFT code. rev-vdW-DF2 made the structures and vibrations, from starts that learned potentials proposed, and r²SCAN+rVV10, optB88-vdW and RPBE are single points on those structures. optB88-vdW is close kin to rev-vdW-DF2, so their agreement shows little, and RPBE has no dispersion, so it binds large fragments too weakly. A star marks what is adsorbed. Each fragment is alone in its cell on a clean face, where a film that grows is crowded and rough. Energies are electronic, with no zero-point energy unless they say so. The slab is Mo48Si24, with its lowest 32 atoms held, in a cell of 1.35 nm² by 22.5 Å, with a dipole correction. Its k-mesh is 2×2 shifted for structures and 3×3 shifted for energies, which are extrapolated from a Gaussian smearing of 0.2 eV. Each energy had a search for lower electronic states. rev-vdW-DF2's also tested for a magnet, and the other methods have spin only where it found one. Wavenumbers are with the slab held still, so by the reduced mass the stretch of a bond to one of its atoms is too low, by up to about half where that atom is much the lighter. Reactants and products are each at their lowest found, and apart, from runs that aren't among those timed here. Atoms count as bonded within 1.22 times the sum of their covalent radii plus 0.1 Å, and hollows of different stacking aren't told apart.", "search": "The learned potential PET-MAD began 18 scans and 40 guesses with the bonds half made, and refined the lowest, which it also tried at 24 other places. Another learned potential climbed from 32 copies of the lowest tops. DFT tried 4 of the lowest paths, and a lower one may exist. Moves between sites and conformers are taken to be faster than the step. One calculator jumped between all these structures, which is the likely cause of any warning on its trajectory's energy.", "known_errors": ["Against 15 barriers of small molecules on Ru, Rh, Ir and NiAl, derived from measurements (three are those of functionals that match molecular beams, one of them RPBE), the mean absolute error was 0.41 eV (46% of the mean size) in rev-vdW-DF2, 0.50 (55%) in r²SCAN+rVV10, 0.35 (39%) in optB88-vdW and 0.16 (18%) in RPBE. On average rev-vdW-DF2 put the 7 from the gas 0.56 eV (77%) too low, the 5 splittings on the surface 0.29 eV (31%) too low and the 3 recombinations 0.28 eV (22%) too high. In rev-vdW-DF2, 29 differences between them of over 0.2 eV (0.87 on average) were 58% off, and 86% had the right sign. So rev-vdW-DF2 missed our pass mark (0.2 eV and 25%, with differences under 50% off and 85% right in sign). RPBE met it. Trends between faces are barely tested. No measured case had a halogen, a precursor or a large ligand, or was on Mo or a silicide.", "A random 162 steps were searched again on PET-MAD alone, about three times as hard and from another seed. In rev-vdW-DF2 its top was over 0.1 eV lower (about 14% of a typical barrier) in 24, and that much higher in 11. Only 10 of the lower ones were converged saddles that lead to the products, and those were at most 0.5 eV lower.", "As a test of the program alone, VASP made r²SCAN+rVV10 single points on the same structures for 1099 steps of smaller fragments without spin. Its barriers differed from our DFT code's by a mean 0.004 eV (0.6% of their mean size), and by at most 0.03."], "outcome": "The top is a saddle that was converged on DFT's forces, with a negative curvature along its mode. DFT relaxations from its two sides gave the structures before and after it. Those could stop at 0.05 eV/Å, so either may be a shelf and no true minimum.", "top_above_the_reactants_eV": {"rev-vdW-DF2": 0.43, "r²SCAN+rVV10": 0.58, "optB88-vdW": 0.38, "RPBE": 0.64, "range": "0.26 eV, 51% of their mean size (0.20 eV without RPBE)"}, "reaction_energy_eV": {"rev-vdW-DF2": 0.05, "r²SCAN+rVV10": 0.08, "optB88-vdW": 0.05, "RPBE": 0.23, "range": "0.18 eV, 176% of their mean size (0.03 eV without RPBE)", "signs": "agree"}, "rates": {"about": "By transition-state theory, at kT/h over the highest in free energy of the top and the two sides, with no tunnelling, diffusion or count of equivalent paths. Where two fragments meet, a constant is per site, and is to be multiplied by both coverages. The adsorbate's atoms vibrate harmonically on a rigid slab, with imaginary modes and those under 50 cm⁻¹ raised to that, which understates the entropy of what is loosely bound.", "°C": [200, 300, 400], "forward": {"rev-vdW-DF2_zero_point_change_to_the_top_eV": -0.03, "rev-vdW-DF2_prefactor_over_the_top_at_300_°C_per_s": "4.4e+12", "log10_rate_constant_per_s": {"rev-vdW-DF2": [8.3, 9.1, 9.7], "r²SCAN+rVV10": [6.7, 7.8, 8.6], "optB88-vdW": [8.9, 9.6, 10.1], "RPBE": [6.1, 7.3, 8.1], "range": [2.8, 2.3, 2.0], "range_without_RPBE": [2.2, 1.8, 1.5]}}, "backward": {"rev-vdW-DF2_zero_point_change_to_the_top_eV": -0.01, "rev-vdW-DF2_prefactor_over_the_top_at_300_°C_per_s": "5.3e+12", "log10_rate_constant_per_s": {"rev-vdW-DF2": [8.8, 9.5, 10.0], "r²SCAN+rVV10": [7.5, 8.4, 9.1], "optB88-vdW": [9.3, 9.9, 10.3], "RPBE": [8.4, 9.1, 9.7], "range": [1.8, 1.5, 1.2], "range_without_RPBE": [1.8, 1.5, 1.2]}}}, "in_rev-vdW-DF2": {"apart": {"SiHCl*": "Si to 2 Mo and 2 Si; H to 1 Mo", "Cl*": "Cl to 1 Mo and 1 Si", "SiH*": "Si to 2 Mo and 2 Si"}, "along_the_path": {"before": {"eV_against_the_top_on_the_structures_mesh": -0.33, "parting_Si1–Cl3_Å": 2.22, "bonded": "Si to 2 Mo and 1 Si; Cl to 1 Mo"}, "top": {"eV_against_the_top_on_the_structures_mesh": 0.0, "parting_Si1–Cl3_Å": 2.8, "bonded": "Si to 2 Mo and 2 Si; Cl to 1 Mo"}, "after": {"eV_against_the_top_on_the_structures_mesh": -0.36, "parting_Si1–Cl3_Å": 4.0, "bonded": "Si to 2 Mo and 2 Si; Cl to 1 Mo"}}, "at_the_top": {"bonds_to_the_slab_Å": {"Si1–Si(s)": [2.37, 2.93], "Si1–Mo(s)": [2.4, 2.99], "Cl3–Mo(s)": [2.54]}, "own_bonds_Å": {"Si1–H2": 1.49}, "bader_charge_e": -0.48, "bader_charges_e": {"Si1": 0.71, "H2": -0.59, "Cl3": -0.59}, "work_function_eV": {"clean": 4.7, "with_it": 4.87}, "d_band_centre_of_the_bonded_atoms_when_clean_eV": -0.28, "largest_move_of_a_slab_atom_Å": 0.16, "wavenumbers_cm-1": "156i 71 94 211 224 344 437 507 2134", "structure_Å": "Si1 0.00 0.00 1.48; H2 -0.48 0.19 2.88; Cl3 1.47 -2.31 2.06; Mo(s) -2.13 0.33 -0.60; Mo(s) 1.08 0.60 -0.58; Si(s) -0.65 -1.71 -0.04; Si(s) -0.62 2.48 0.04; Mo(s) 1.82 -2.51 -0.45"}}, "run_times": ["a search for a fragment's poses with the learned potential PET-MAD (75 atoms): 201 s on 16 vCPUs (AMD EPYC).", "a search for a step's saddles with the learned potential PET-MAD (75 atoms): 448 s on 16 vCPUs (AMD EPYC).", "rev-vdW-DF2 search for a saddle and its ends in our DFT code, with the learned potential PET-MAD choosing the steps, 2 runs (75 atoms): 643 to 711 s each on 16 vCPUs (AMD EPYC).", "rev-vdW-DF2 relaxation of a slab in our DFT code (72 atoms): 31 s on 16 vCPUs (AMD EPYC).", "rev-vdW-DF2 single point on a slab in our DFT code, with a search for lower electronic states, 3 runs (72 to 75 atoms): 19 to 340 s each on 16 vCPUs (AMD EPYC).", "r²SCAN+rVV10 single point on a slab in our DFT code, with a search for lower electronic states, 2 runs (72 to 75 atoms): 95 to 196 s each on 16 vCPUs (AMD EPYC).", "optB88-vdW single point on a slab in our DFT code, with a search for lower electronic states, 2 runs (72 to 75 atoms): 30 to 63 s each on 16 vCPUs (AMD EPYC).", "RPBE single point on a slab in our DFT code, with a search for lower electronic states, 2 runs (72 to 75 atoms): 39 to 50 s each on 16 vCPUs (AMD EPYC).", "searches for saddles and their ends with a learned potential, and not DFT (75 atoms): 18 s on one shared H100.", "rev-vdW-DF2 force constants of an adsorbate by finite differences in our DFT code (75 atoms): 317 s on 16 vCPUs (AMD EPYC)."]}